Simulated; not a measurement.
{"formula": "CoPdO2", "space_group": "R-3m", "property": "relaxed structure and ground state", "method": {"name": "HSEsol", "program": "dft", "in_general": "The crystal is relaxed with density functional theory in a plane-wave PAW code, using HSEsol, a hybrid of PBEsol with a quarter of exact exchange at short range, with spin. DFT starts from a learned potential's guess (PET-MAD or PET-OMat) where that lies near the starting structure, and from the starting structure too where the guess goes far. A few collinear magnetic orders are tried wherever a moment survives, and the relaxation keeps the starting symmetry unless such an order lowers it. All this is at 0 K, for perfectly ordered crystals, without zero-point energy, spin–orbit coupling, a Hubbard U or long-range dispersion forces. Here r²SCAN relaxes each crystal first and searches its magnetic orders. HSEsol then relaxes it again on a coarser k-mesh, and its energy is corrected to the usual mesh by the change that r²SCAN shows between the two. In HSE06, where we tested it, that leaves an error of about 2 meV per atom in an insulator, and up to 20 in a metal. Where both functionals give a crystal no moments and a gap of over 0.15 eV, and r²SCAN shows that the coarser mesh displaces its structure, that is corrected in the same way.", "caveats": ["The hcp Co that was compared keeps the crystal's symmetry. In our tests in HSE06, a state of its d orbitals with lower symmetry lay up to 0.11 eV per atom below that, though still above fcc Co.", "HSEsol keeps HSE06's screening length, which HSE06's authors chose partly by its agreement with 13 solids' measured band gaps."]}, "notes": ["HSEsol began from r²SCAN's result, and ran on a coarser k-mesh. Its energy is corrected to the usual mesh by the change that r²SCAN shows between the two, which in a metal leaves it uncertain by 5 to 20 meV per atom.", "The hcp Co that was compared keeps the crystal's symmetry. In our tests in HSE06, a state of its d orbitals with lower symmetry lay up to 0.11 eV per atom below that, though still above fcc Co."], "structure": {"cell": {"a": 2.798, "c": 17.47}, "sites": [["Co", "3a", 0, 0, 0], ["Pd", "3b", 0, 0, 0.5], ["O", "6c", 0, 0, 0.3875]], "relaxed_in": "HSEsol", "starting_structure": "a calculated one from the Materials Project", "before_relaxation": {"space_group": "R-3m", "cell": {"a": 2.863, "c": 17.873}, "sites": [["Co", "3a", 0, 0, 0], ["Pd", "3b", 0, 0, 0.5], ["O", "6c", 0, 0, 0.3875]]}}, "values": {"volume_Å3_per_atom": 9.87, "density_g_per_cm3": 8.3, "formation_energy_eV_per_atom": -1.117, "band_gap_eV": 0.0, "magnetic_order": "none"}, "notes_on_the_results": {"notes": ["Relaxed CoPdO₂: space group R-3m, 4 atoms in the primitive cell, 9.87 Å³ per atom, 8.30 g/cm³", "Neighbours: Co has 6 O at 1.87 Å [CoO₆ octahedron, angles 83 to 97°]. Pd has 2 O at 1.97 Å (180° apart) and 6 Pd at 2.80 Å. O has 3 Co at 1.87 Å and 1 Pd at 1.97 Å. The shortest Co–Co distance is 2.80 Å and Co–Pd 3.33 Å.", "Formation energy: −1.117 eV per atom, from ferromagnetic fcc Co (space group Fm-3m; HSEsol puts this form 172 meV per atom lower than hcp Co), fcc Pd (space group Fm-3m, ferromagnetic in the lowest state that our search found in HSEsol, unlike the real metal) and O₂ molecules.", "Magnetism: no moments. No lower state with moments came from a search in r²SCAN, or from a start with high spins in HSEsol.", "r²SCAN had relaxed the crystal to 10.23 Å³ per atom.", "Band gap (HSEsol): none, so it is a metal."]}, "run_times": {"this_calculation": ["r²SCAN single point, 15 runs: from 4 s (4 atoms, 400 k-points, spin-polarised, light settings) to 14 s (8 atoms, 200 k-points, spin-polarised, light settings) on 4 vCPUs, summing to 2.1 min.", "r²SCAN relaxation, 7 runs (4 atoms): from 6 s (1,323 k-points, spin-polarised, 6 steps) to 56 s (6,125 k-points, spin-polarised, 7 steps) on 16 vCPUs, summing to 2.4 min.", "r²SCAN relaxation (4 atoms, 800 k-points, spin-polarised, 6 steps): 16 s on 4 vCPUs (Intel Xeon).", "HSEsol single point, 4 runs (4 atoms, 675 k-points): from 28 s to 4.4 min (spin-polarised) on 16 vCPUs (AMD EPYC), summing to 9.0 min.", "PBEsol+U single point, 2 runs (4 atoms, 50 k-points, spin-polarised): 3 to 4 s each on 4 vCPUs (AMD EPYC).", "PBEsol+U search for the lowest filling of the orbitals (4 atoms, 50 k-points, spin-polarised, light settings): 3 s on 4 vCPUs (AMD EPYC).", "HSEsol relaxation (4 atoms, 675 k-points, 5 steps): 2.7 min on 16 vCPUs (Intel Xeon).", "Together these used 3.9 vCPU-hours."]}}